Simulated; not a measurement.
{"formula": "Na2Se2", "space_group": "P6_3/mmc", "property": "effective masses", "method": {"name": "r²SCAN+rVV10 without spin–orbit coupling or phonons, as the bare bands' conductivity masses, averaged over each edge's carriers at 300 K", "program": "The DFT code and BoltzTraP2 26.3.1", "known_error": "In our tests against HSE06 with spin–orbit coupling, r²SCAN's mean masses were 8% off for the electrons of 12 semiconductors and 13% off for the holes of nine, which were mostly too light."}, "notes": ["A carrier's mass is the harmonic mean over directions.", "The distance to the next band is the least at one k-point, among the states within 0.1 eV of the edge.", "Spin–orbit coupling splits a degenerate valence top, and can make the holes' density-of-states mass lighter."], "caution": "The crystal's structure or ground state is in some doubt; see the notes after the results.", "values": {"electron_mass_mₑ": 0.37, "electron_masses_by_direction_mₑ": {"in the ab plane": 0.43, "along c": 0.29}, "electron_density_of_states_mass_mₑ": 0.35, "effective_density_of_conduction_states_at_300_K_per_cm3": 5.2e+18, "conduction_bottom_at": "Γ", "distance_to_the_next_conduction_band_eV": 1.55, "hole_mass_mₑ": 1.8, "hole_masses_by_direction_mₑ": {"in the ab plane": 3.1, "along c": 0.95}, "hole_density_of_states_mass_mₑ": 4.4, "effective_density_of_valence_states_at_300_K_per_cm3": 2.3e+20, "valence_top_at": "Γ", "distance_to_the_next_valence_band_eV": 0.0}, "structure": {"cell": {"a": 4.626, "c": 10.668}, "sites": [["Na", "2a", 0, 0, 0], ["Na", "2c", "1/3", "2/3", 0.25], ["Se", "4f", "1/3", "2/3", 0.6354]], "relaxed_in": "r²SCAN+rVV10", "starting_structure": "a calculated one from the Materials Project"}, "ground_state": {"method": "r²SCAN+rVV10", "program": "dft", "energy_above_hull_meV_per_atom": 0, "magnetic_order": "none"}, "notes_on_the_results": {"notes": ["Two bands meet at the valence top.", "The remaining notes are on the crystal's structure and ground state.", "Only estimates put some other structures of this formula higher, so one may still be lower. They rest partly on a stored DFT result in the DFT code's r²SCAN, shifted by a fit to the scale of the DFT code's r²SCAN+rVV10, and partly on a structure that a learned potential relaxed, and DFT didn't.", "At its size, the gap in r²SCAN+rVV10 is typically 20 to 40% too narrow, by our tests, and can be under half the real one."]}, "run_times": {"this_property": ["r²SCAN+rVV10 single point with band energies, 2 runs (8 atoms, 147 k-points): 5 s (bands at 13 k-points) and 9 s (bands at 36 k-points) on 4 vCPUs (AMD EPYC).", "r²SCAN+rVV10 single point with band energies, 4 runs (8 atoms, 147 k-points): from 4 s (bands at 153 k-points) to 7 s (bands at 320 k-points) on 16 vCPUs (AMD EPYC), summing to 22 s.", "BoltzTraP2, band interpolation and Boltzmann transport (8 atoms, 5 bands, 422 irreducible k-points): 25 s on 4 vCPUs (AMD EPYC).", "Together these used 8.5 vCPU-minutes."]}}